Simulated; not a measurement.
{"formula": "NiInZrSe3", "space_group": "Cmcm", "property": "electric field gradients and quadrupole couplings", "method": {"name": "r²SCAN", "program": "our DFT code", "known_error": "In our tests on 74 crystals, none a known magnet or with a U, 83 quadrupole couplings lay typically 10% from the measured ones, but small ones can be far off, and in four salts with nearly degenerate d orbitals Fe's Mössbauer splittings were mostly 1.6 to 3 times too large."}, "notes": ["The gradients are for atoms at rest. Vzz is the tensor's principal value of largest size. A coupling is the size of eQVzz/h, for the isotope's tabulated quadrupole moment Q (Stone, IAEA, INDC(NDS)-0833, 2021). A site's number counts its element's sites in the structure's order.", "Spin–orbit coupling is left out, which can move the gradients at and beside In. In our tests it moved some heavy elements' by next to nothing, and Bi's in Bi₂Se₃ by over half.", "The gradient at Ni is less sure than the known error says. In our repeats of gradients over 0.3 × 10²¹ V/m² that passed our other checks, our DFT code's and VASP's sizes differed by over a quarter at 17 of 48 sites of Ni and 12 of 44 of Ir, against 4% of all others.", "The gradients are those of the magnetic state, whose order, uneven filling of the orbitals or slight distortion can give a site a gradient or an asymmetry that the structure's symmetry forbids. Where it makes a site's atoms differ, the largest is given. An NQR line leaves out the hyperfine field of that order, which would split it.", "The remaining notes are on the crystal's structure and ground state.", "Without a U, r²SCAN can turn an insulating sulfide or selenide with moments into a metal, as r²SCAN did GaV₄S₈ in our tests, though most such metals had no gap in HSE06 either.", "r²SCAN can give a metal moments that are too large, or that the real one lacks, and can choose the wrong order."], "caution": "Some of these results are doubtful; see the notes after them.", "structure": {"cell": {"a": 3.71, "b": 14.626, "c": 10.034}, "sites": [["Ni", "4c", 0, 0.4675, 0.25], ["In", "4c", 0, 0.7551, 0.25], ["Zr", "4a", 0, 0, 0], ["Se", "4c", 0, 0.0698, 0.25], ["Se", "8f", 0, 0.3705, 0.0587]], "relaxed_in": "r²SCAN", "starting_structure": "a calculated one from the Alexandria database"}, "values": {"sites": {"Ni": {"Vzz_1e21_V_per_m2": -9.44, "asymmetry": 0.05, "isotope": "61Ni", "quadrupole_coupling_size_MHz": 37.0, "highest_NQR_line_MHz": 18.5}, "In": {"Vzz_1e21_V_per_m2": -0.74, "asymmetry": 0.99, "isotope": "115In", "quadrupole_coupling_size_MHz": 13.9, "highest_NQR_line_MHz": 2.12}, "Zr": {"Vzz_1e21_V_per_m2": -1.93, "asymmetry": 0.46, "isotope": "91Zr", "quadrupole_coupling_size_MHz": 8.21, "highest_NQR_line_MHz": 2.37}, "Se1": {"Vzz_1e21_V_per_m2": -10.1, "asymmetry": 0.93}, "Se2": {"Vzz_1e21_V_per_m2": 4.03, "asymmetry": 0.81}}}, "ground_state": {"method": "r²SCAN", "program": "our DFT code", "energy_above_hull_meV_per_atom": 90, "magnetic_order": "antiferromagnetic"}, "notes_on_the_results": {"notes": ["By Löwdin's projections, In's p orbital along the axis of Vzz holds 0.38 electrons, and the two across it 0.34 each on average. These counts move charge from anions to cations, so they compare only between sites with like neighbours, and to about 0.03 electron. In our tests an imbalance of under 0.2 electron followed the gradient poorly.", "At Ni, Zr, Se1 and Se2, a coarser mesh of k-points may change the gradient by up to a quarter, or by 0.04 × 10²¹ V/m² where it is small.", "Where the asymmetry is near 1, Vzz's sign and axis say little."]}, "run_times": {"this_property": ["Our DFT code, r²SCAN single point with electric field gradients, 2 runs (24 atoms, spin-polarised): 2.6 min (350 k-points) and 4.1 min (180 k-points) on 16 vCPUs.", "Our DFT code, r²SCAN single point (24 atoms, 288 k-points, spin-polarised): 3.4 min on 16 vCPUs (AMD EPYC).", "Together these used 2.7 vCPU-hours."]}}